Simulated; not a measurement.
{"material": "amorphous SiO₂/largely crystalline HfO₂ with an oxide layer of 75% Ga and 25% Be", "family": "dipole layers between amorphous silica and largely crystalline hafnia", "design": {"dopant": "Be", "codopant": "Ga", "share": 75}, "added_cations_1e14_per_cm2": {"Be": 1.81, "Ga": 5.44}, "method": "Learned potentials made this structure. NEP89 quenched the two films, and PET-MAD relaxed them, and then, with every mass set to 25 u, melted the middle of the stack at 5000 K, held it at 3200 K for 4.5 ps, cooled it to 1400 K in 9 ps and then to 100 K, and relaxed it. r²SCAN at 500 eV (PAW, Γ point, dipole correction) then relaxed it for up to 12 steps, towards 0.12 eV/Å. Atoms tagged 0 stayed where the potentials put them, and those tagged 2 moved as one body. The undoped stacks' and crystalline oxides' values were calculated beforehand in the DFT code, with the same PAW files. A threshold shift is the vacuum step of a blank, which is the same stack with a layer of HfO₂, less this stack's.", "check_against_measurements": "This method missed its check: for six elements, differences between mean shifts were 0.32 V off, where 0.25 was allowed and predicting no change gives 0.44. That supports a large change's direction, and not its size. The other quantities are unchecked. No measured shift was compared for Be. No measured shift was compared for Ga.", "limits": "There is no silicon channel, gate metal or fixed charge, and the layer was put at the interface by hand. The potentials have no explicit long-range electrostatics. PET-MAD's energies favour large dipoles more than r²SCAN's do, so it probably exaggerates differences between layers. The slab's free faces can set its gap. The melt's height is fixed by an assumed volume for each oxide, which the added thickness mostly repeats.", "note": "This is one small glass. Its step scatters from glass to glass by 0.6 to 1.2 V, depending on the layer, so only the mean of many is a prediction. A state's shares are as the DFT code divides it among the atoms, and another division would give other shares.", "zero_of_the_shifts": "The blank only adds HfO₂ to HfO₂, which should shift nothing, yet its vacuum step lies 0.26 ± 0.05 V from that of the stack with no layer, for an unknown cause. So the zero of these shifts is unsure by about that much, and those from the blank were mostly more negative than the measured ones.", "threshold_shift_of_all_cells_V": {"mean": 0.163, "standard_error": 0.08, "cells": 128, "mean_from_the_stack_with_no_layer": 0.428}, "r2SCAN": {"vacuum_step_hafnia_less_silica_eV": -1.004, "slab_gap_eV": 3.697, "highest_filled_state_shares": {"O": 0.95, "Si": 0.0, "Hf": 0.05, "Ga": 0.0, "Be": 0.0}, "lowest_empty_state_shares": {"O": 0.52, "Si": 0.03, "Hf": 0.15, "Ga": 0.29, "Be": 0.0}, "threshold_shift_V": -0.671, "largest_force_left_eV_per_angstrom": 0.426, "dopants": {"Be": {"effective_coordination_number": 3.5, "oxygen_bond_angstrom": 1.619, "share_of_its_oxygens_on_Si": 0.43, "share_of_its_oxygens_on_Hf": 1.0}, "Ga": {"effective_coordination_number": 4.27, "oxygen_bond_angstrom": 1.88, "share_of_its_oxygens_on_Si": 0.27, "share_of_its_oxygens_on_Hf": 0.68}}, "Si_O_Si_bridges": 42, "oxygens_on_one_Si": 12, "O_O_bonds": 0}, "structure_from_the_learned_potentials": {"cell_angstrom": [10.5, 10.5, 28.0], "elements": "O O O Si O O O Si Si Si O O O O Si O O O O O O O O O O Si Si O O O Si Si O Si O O Si O O O Si Si Si O Si O O Si O O O O O O O O Si O Si O O Si Si O Si O Si Si O Si O O O Hf O O Hf O O Hf O O O Hf O O Hf Hf Hf O O Hf Hf O O O Hf Hf O O O O O O O Hf O Hf Hf Hf O O O O O O O Hf O O Hf O O Hf O Hf O O O Hf Hf O Hf O O O O O O O O Hf Hf O O Ga Be Ga O Ga O O O O O Be O Ga O O Ga Ga O", "tags": "1001110110101101100000101001101011100010000010100111001000101100001101112212211111121222211122112122221221111212122211112211211111112121122221211111111111111111111", "positions_angstrom": [[9.864, 9.609, 11.752], [8.244, 7.063, 5.026], [1.873, 1.411, 6.845], [5.374, 0.904, 15.116], [9.043, 6.645, 11.448], [2.273, 6.49, 10.071], [1.326, 9.439, 7.114], [7.592, 6.446, 10.733], [9.89, 2.512, 9.553], [7.905, 9.722, 8.321], [5.189, 4.358, 13.117], [9.821, 8.393, 6.304], [6.769, 7.797, 11.022], [5.764, 1.957, 13.981], [4.308, 3.884, 6.234], [2.351, 3.125, 12.269], [5.135, 3.644, 10.397], [9.495, 9.501, 8.651], [7.973, 9.884, 5.11], [5.726, 4.216, 5.511], [7.394, 2.097, 5.378], [3.8, 10.243, 7.339], [0.392, 4.746, 11.36], [7.485, 3.846, 7.427], [7.611, 6.085, 9.163], [7.238, 3.66, 5.814], [0.405, 1.994, 6.594], [0.885, 2.494, 10.223], [4.535, 6.143, 11.233], [1.698, 5.361, 7.581], [7.479, 10.167, 13.672], [2.68, 9.256, 7.962], [2.716, 4.097, 9.862], [3.189, 9.668, 10.952], [9.206, 1.503, 10.698], [7.784, 0.582, 7.44], [1.443, 4.853, 6.05], [3.001, 4.612, 5.54], [5.34, 1.376, 16.704], [8.394, 4.509, 5.036], [8.338, 4.94, 8.285], [3.43, 1.327, 7.234], [1.965, 6.646, 8.52], [0.536, 7.417, 8.577], [6.283, 9.334, 10.912], [4.382, 4.26, 7.838], [9.125, 3.958, 9.378], [0.031, 8.687, 7.706], [7.431, 8.528, 7.282], [2.395, 9.641, 9.525], [4.755, 9.554, 10.545], [6.562, 10.036, 12.347], [0.649, 3.451, 5.957], [0.347, 5.81, 5.247], [7.118, 9.949, 9.682], [4.195, 2.248, 6.147], [9.213, 5.822, 5.562], [9.158, 5.789, 7.189], [5.365, 4.795, 11.549], [9.852, 1.128, 5.714], [2.413, 5.872, 12.669], [1.578, 3.775, 10.958], [8.248, 0.815, 5.886], [3.086, 7.684, 7.901], [8.273, 8.459, 5.867], [10.147, 2.132, 7.989], [3.03, 6.721, 11.467], [4.034, 3.442, 9.204], [3.798, 1.894, 8.706], [9.71, 0.696, 12.074], [2.821, 0.446, 11.813], [6.932, 5.185, 11.478], [9.201, 1.023, 20.699], [5.277, 9.86, 21.4], [7.507, 3.278, 15.559], [4.003, 2.717, 22.597], [5.476, 6.181, 21.087], [2.408, 0.791, 17.014], [9.462, 7.844, 20.173], [3.667, 4.412, 18.569], [10.215, 5.788, 18.841], [1.592, 9.206, 18.785], [8.173, 8.691, 13.861], [2.897, 7.743, 22.343], [6.899, 6.641, 15.668], [1.109, 4.393, 20.904], [5.37, 2.647, 21.057], [7.831, 0.981, 22.235], [0.439, 6.39, 20.887], [6.698, 10.371, 15.093], [7.326, 8.564, 17.973], [2.132, 0.714, 15.029], [2.657, 4.396, 22.206], [3.458, 9.698, 22.792], [8.987, 3.857, 20.444], [7.172, 6.83, 20.091], [0.038, 2.592, 21.164], [1.245, 2.678, 17.363], [6.076, 8.129, 21.888], [6.925, 5.968, 22.584], [3.863, 4.3, 20.561], [6.391, 4.366, 20.68], [3.455, 6.026, 15.165], [8.791, 9.502, 22.197], [1.202, 8.338, 21.434], [2.563, 4.37, 14.021], [4.508, 9.683, 18.999], [8.101, 10.342, 17.515], [6.657, 3.225, 17.422], [8.052, 7.602, 21.758], [4.038, 8.082, 16.718], [9.199, 2.65, 22.716], [9.984, 3.864, 16.791], [1.526, 2.726, 22.769], [1.627, 6.152, 22.648], [1.181, 0.734, 21.228], [0.355, 1.692, 15.679], [8.343, 6.909, 18.473], [9.364, 9.98, 16.124], [7.72, 4.891, 18.055], [10.288, 9.831, 20.635], [3.93, 7.77, 20.685], [1.557, 9.159, 15.347], [4.035, 0.998, 18.346], [6.214, 0.038, 22.974], [5.129, 6.368, 16.474], [4.699, 6.297, 18.527], [0.114, 2.605, 18.961], [9.8, 6.785, 13.876], [3.221, 8.037, 18.711], [9.582, 3.107, 15.059], [1.558, 7.211, 17.143], [7.963, 4.294, 22.082], [1.96, 4.607, 17.495], [6.494, 0.919, 20.67], [2.13, 6.359, 19.436], [4.95, 4.376, 16.864], [6.724, 2.733, 22.565], [9.355, 6.026, 22.094], [3.88, 0.921, 20.721], [4.082, 6.009, 22.606], [0.365, 8.977, 17.132], [2.756, 1.117, 22.368], [7.892, 1.797, 17.912], [0.538, 4.32, 14.204], [9.42, 8.082, 12.553], [1.884, 1.575, 12.067], [2.574, 7.612, 15.63], [4.007, 0.142, 14.757], [9.396, 4.054, 18.626], [0.546, 1.275, 12.805], [8.53, 3.959, 13.375], [8.576, 0.838, 13.311], [2.924, 8.299, 11.824], [2.764, 2.544, 18.728], [1.232, 5.948, 18.131], [5.228, 2.7, 18.9], [9.869, 5.187, 12.794], [9.482, 7.443, 16.772], [9.693, 9.937, 18.643], [8.52, 7.353, 15.203], [6.71, 3.515, 13.862], [2.72, 2.684, 15.051]]}, "structure_after_r2SCAN": {"cell_angstrom": [10.5, 10.5, 28.0], "elements": "O O O Si O O O Si Si Si O O O O Si O O O O O O O O O O Si Si O O O Si Si O Si O O Si O O O Si Si Si O Si O O Si O O O O O O O O Si O Si O O Si Si O Si O Si Si O Si O O O Hf O O Hf O O Hf O O O Hf O O Hf Hf Hf O O Hf Hf O O O Hf Hf O O O O O O O Hf O Hf Hf Hf O O O O O O O Hf O O Hf O O Hf O Hf O O O Hf Hf O Hf O O O O O O O O Hf Hf O O Ga Be Ga O Ga O O O O O Be O Ga O O Ga Ga O", "tags": "1001110110101101100000101001101011100010000010100111001000101100001101112212211111121222211122112122221221111212122211112211211111112121122221211111111111111111111", "positions_angstrom": [[10.126, 9.591, 11.596], [8.244, 7.063, 5.026], [1.873, 1.411, 6.845], [5.511, 0.537, 14.707], [8.974, 6.917, 10.815], [2.296, 6.473, 10.073], [1.326, 9.439, 7.114], [7.452, 6.547, 10.509], [9.86, 2.517, 9.516], [7.905, 9.722, 8.321], [5.401, 4.098, 13.02], [9.821, 8.393, 6.304], [6.407, 7.758, 10.71], [5.884, 1.587, 13.572], [4.308, 3.884, 6.234], [2.403, 3.066, 12.103], [5.202, 3.644, 10.337], [9.495, 9.501, 8.651], [7.973, 9.884, 5.11], [5.726, 4.216, 5.511], [7.394, 2.097, 5.378], [3.8, 10.243, 7.339], [0.432, 4.778, 11.203], [7.485, 3.846, 7.427], [7.362, 5.988, 8.999], [7.238, 3.66, 5.814], [0.405, 1.994, 6.594], [0.865, 2.448, 10.203], [4.457, 5.993, 11.378], [1.698, 5.361, 7.581], [7.57, 9.876, 13.396], [2.68, 9.256, 7.962], [2.725, 4.081, 9.763], [3.056, 9.618, 10.999], [9.127, 1.419, 10.512], [7.784, 0.582, 7.44], [1.443, 4.853, 6.05], [3.001, 4.612, 5.54], [5.38, 1.055, 16.234], [8.394, 4.509, 5.036], [8.338, 4.94, 8.285], [3.43, 1.327, 7.234], [1.965, 6.646, 8.52], [0.536, 7.417, 8.577], [6.12, 9.332, 10.767], [4.382, 4.26, 7.838], [9.134, 3.98, 9.375], [0.031, 8.687, 7.706], [7.431, 8.528, 7.282], [2.32, 9.641, 9.539], [4.602, 9.746, 10.559], [6.54, 9.942, 12.179], [0.649, 3.451, 5.957], [0.347, 5.81, 5.247], [7.022, 9.971, 9.607], [4.195, 2.248, 6.147], [9.213, 5.822, 5.562], [9.158, 5.789, 7.189], [5.455, 4.74, 11.539], [9.852, 1.128, 5.714], [2.3, 5.808, 12.756], [1.596, 3.768, 10.843], [8.248, 0.815, 5.886], [3.086, 7.684, 7.901], [8.273, 8.459, 5.867], [10.147, 2.132, 7.989], [2.968, 6.606, 11.535], [4.079, 3.433, 9.186], [3.798, 1.894, 8.706], [9.692, 0.616, 11.839], [2.515, 0.265, 12.041], [6.962, 5.324, 11.447], [9.461, 0.471, 20.138], [5.537, 9.308, 20.839], [7.751, 2.676, 15.133], [4.263, 2.165, 22.037], [5.736, 5.628, 20.526], [2.636, 0.209, 16.516], [9.742, 7.301, 19.598], [3.82, 4.0, 18.017], [10.534, 5.208, 18.284], [1.826, 8.617, 18.323], [8.175, 8.388, 13.327], [3.156, 7.191, 21.783], [7.311, 6.285, 15.332], [1.369, 3.841, 20.344], [5.63, 2.095, 20.496], [8.09, 0.428, 21.674], [0.699, 5.837, 20.326], [6.884, 10.048, 14.861], [7.57, 8.022, 17.527], [2.358, 0.158, 14.452], [2.916, 3.844, 21.646], [3.717, 9.146, 22.232], [9.244, 3.302, 19.888], [7.466, 6.25, 19.55], [0.298, 2.039, 20.603], [1.488, 2.076, 16.768], [6.336, 7.576, 21.328], [7.185, 5.416, 22.024], [4.123, 3.748, 20.001], [6.651, 3.814, 20.119], [3.842, 5.595, 14.782], [9.05, 8.949, 21.637], [1.462, 7.786, 20.874], [2.627, 4.075, 13.987], [4.76, 9.163, 18.461], [8.3, 9.737, 16.96], [6.874, 2.694, 16.995], [8.312, 7.05, 21.198], [4.368, 7.648, 16.202], [9.459, 2.098, 22.156], [10.174, 3.095, 16.284], [1.786, 2.174, 22.208], [1.887, 5.6, 22.087], [1.44, 0.182, 20.668], [0.525, 0.923, 15.216], [8.628, 6.314, 17.918], [9.438, 9.131, 15.458], [8.027, 4.31, 17.55], [10.548, 9.278, 20.075], [4.19, 7.218, 20.125], [1.82, 8.661, 14.81], [4.217, 0.51, 17.863], [6.474, -0.515, 22.414], [5.51, 5.941, 16.037], [5.022, 5.847, 18.044], [0.424, 2.038, 18.452], [9.91, 6.616, 13.433], [3.533, 7.521, 18.163], [9.748, 2.412, 14.499], [1.907, 6.739, 16.595], [8.223, 3.742, 21.522], [2.188, 4.094, 16.702], [6.754, 0.367, 20.11], [2.501, 5.665, 18.764], [5.251, 3.945, 16.405], [6.984, 2.181, 22.004], [9.615, 5.474, 21.534], [4.14, 0.369, 20.16], [4.342, 5.456, 22.045], [0.682, 8.452, 16.629], [3.016, 0.564, 21.807], [7.982, 1.139, 17.407], [0.596, 3.979, 14.009], [9.58, 7.953, 12.148], [1.74, 1.619, 11.935], [2.922, 7.183, 15.074], [4.252, -0.356, 14.279], [9.713, 3.475, 18.088], [0.327, 1.512, 12.598], [8.672, 3.577, 12.986], [8.618, 0.617, 13.12], [2.932, 8.214, 11.83], [3.003, 2.12, 18.133], [1.509, 5.401, 17.481], [5.459, 2.162, 18.413], [10.004, 4.904, 12.755], [9.873, 6.889, 16.388], [9.96, 9.46, 18.017], [8.798, 7.3, 14.882], [6.887, 3.124, 13.55], [2.751, 2.208, 14.667]]}, "run_times": ["melt and quench of 2 cells with the learned potential PET-MAD, 64 runs (163 atoms): 2,956 to 6,486 s each on 4 vCPUs (AMD EPYC).", "r²SCAN relaxation, 128 runs (163 atoms): 114 to 1,093 s each on 16 vCPUs (AMD EPYC, Intel Xeon).", "HSE06 single point, 4 runs (163 atoms): 380 to 1,127 s each on 16 vCPUs (AMD EPYC, Intel Xeon)."]}